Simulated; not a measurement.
{"formula": "Sr2ScAu3Sn4", "space_group": "P-4m2", "property": "relaxed structure and formation energy", "method": {"name": "r²SCAN", "program": "dft", "known_error": "On alloys and other crystals with few anions or none in our tests, it missed measured formation enthalpies by 0.05 eV per atom and volumes by 1.5% on average. Its competing phases and elements may have used any of our builds. Put on one zero, their energies agreed within 0.13 meV per atom in nine of ten, but about one magnetic run in fifty ended in another state."}, "notes": ["A learned potential took the relaxation's first steps, and DFT finished it. No distortion of lower symmetry was looked for, except any that an order of spins or orbitals brings, so the crystal may be unstable against one.", "The values with spin–orbit coupling rest on a further run, with no atom moved. All the others leave it out.", "The hull is built from a list of measured and predicted phases of these elements, in the same method. Most of those were relaxed by a learned potential and then loosely by DFT, which in a few left the potential's cell as it was.", "In our tests the cohesive energies of 22 transition metals missed by 0.4 eV per atom on average, and a compound carries its elements' errors in proportion.", "The states at the Fermi level are averaged over about 0.1 eV.", "A label such as Au1 counts that element's sites, in the structure's order.", "Our list of phases has no other structure of this formula, so none was compared.", "r²SCAN puts grey tin, the reference for Sn, about 0.1 eV per atom too far below white tin, the metal (against the real difference in Mehl et al., arXiv:2010.07168). So a metal's formation energy can be about 0.1 eV too high for each Sn atom, as our fit to measured intermetallics also finds, with a wide scatter. That changes its energy above the hull only where elemental Sn is a competing phase."], "structure": {"cell": {"a": 4.554, "c": 12.343}, "sites": [["Sr", "2g", 0, 0.5, 0.2553], ["Sc", "1a", 0, 0, 0], ["Au", "1b", 0.5, 0.5, 0], ["Au", "2g", 0, 0.5, 0.6386], ["Sn", "1c", 0.5, 0.5, 0.5], ["Sn", "1d", 0, 0, 0.5], ["Sn", "2g", 0, 0.5, 0.8581]], "relaxed_in": "r²SCAN", "before_relaxation": {"source": "a calculated one from the Alexandria database", "space_group": "P-4m2", "cell": {"a": 4.56, "c": 12.576}, "sites": [["Sr", "2g", 0, 0.5, 0.2545], ["Sc", "1a", 0, 0, 0], ["Au", "1b", 0.5, 0.5, 0], ["Au", "2g", 0, 0.5, 0.6421], ["Sn", "1c", 0.5, 0.5, 0.5], ["Sn", "1d", 0, 0, 0.5], ["Sn", "2g", 0, 0.5, 0.8588]]}}, "values": {"formation_energy_eV_per_atom": -0.65, "energy_above_hull_meV_per_atom": 94, "cohesive_energy_eV_per_atom": 3.74, "band_gap_eV": 0.0, "states_at_fermi_level_per_eV_per_atom": 0.34, "unenhanced_sommerfeld_coefficient_mJ_per_K2_per_mol_of_atoms": 0.81, "density_g_per_cm3": 8.34, "volume_Å3_per_atom": 25.59, "magnetic_order": "none", "formation_energy_with_spin_orbit_eV_per_atom": -0.66, "band_gap_with_spin_orbit_eV": 0.0, "states_at_fermi_level_with_spin_orbit_per_eV_per_atom": 0.33, "dimensions_of_bonding": 3, "is_polar": false, "nearest_neighbours_Å": {"Au–Sn": 2.71, "Sc–Sn": 2.87, "Sr–Au": 3.48}, "neighbours": {"Sr": "6 Au (4 at 3.48 and 2 at 3.89 Å), 8 Sn (4 at 3.51 and 4 at 3.78 Å) and 2 Sc at 3.89 Å", "Sc": "4 Sn at 2.87 Å, 4 Au at 3.22 Å and 4 Sr at 3.89 Å", "Au1": "4 Sn at 2.87 Å, 4 Sc at 3.22 Å and 4 Sr at 3.89 Å", "Au2": "5 Sn (1 at 2.71 and 4 at 2.85 Å) and 4 Sr at 3.48 Å", "Sn1 and Sn2": "4 Au at 2.85 Å, 4 Sn at 3.22 Å and 4 Sr at 3.78 Å [distorted cuboctahedron]", "Sn3": "3 Au (1 at 2.71 and 2 at 2.87 Å), 2 Sc at 2.87 Å and 4 Sr at 3.51 Å"}, "lowest_mixture_of_other_formulas": [{"formula": "SrAuSn", "space_group": "Pnma", "share_of_atoms": 0.6, "formation_energy_eV_per_atom": -0.815, "structure_is_from": "the Materials Project"}, {"formula": "ScAuSn", "space_group": "F-43m", "share_of_atoms": 0.3, "formation_energy_eV_per_atom": -0.852, "structure_is_from": "the Materials Project"}, {"formula": "Sn", "share_of_atoms": 0.1}], "energy_above_that_mixture_meV_per_atom": 94}, "notes_on_the_results": {"notes": ["The formation energy is relative to fcc Sr (ferromagnetic in r²SCAN, unlike the real metal; the moments lower that metal by about 8 meV per Sr atom), hcp Sc (ferromagnetic in r²SCAN, unlike the real metal; the moments lower that metal by about 40 meV per Sc atom), fcc Au and grey Sn.", "No lower state came from starting with parallel or opposed spins."]}, "run_times": {"relaxation_and_ground_state": ["The learned potential PET-MAD, first guess at the structure, which DFT may not use (10 atoms): 13 s on 4 vCPUs (AMD EPYC).", "r²SCAN single point, 6 runs (10 atoms): from 11 s (128 k-points, light settings) to 48 s (128 k-points, spin-polarised, light settings) on 4 vCPUs (Intel Xeon), summing to 2.9 min.", "r²SCAN single point, 3 runs (20 atoms, 64 k-points, spin-polarised, light settings): 17 to 42 s each on 16 vCPUs (Intel Xeon), summing to 80 s.", "r²SCAN relaxation (10 atoms, 144 k-points, 5 steps): 8 s on 16 vCPUs (AMD EPYC).", "r²SCAN single point with band energies (10 atoms, 196 k-points, bands at 93 k-points): 16 s on 16 vCPUs (Intel Xeon).", "r²SCAN single point with density of states (10 atoms, 147 k-points, 1,176-point k-mesh for the density of states): 16 s on 16 vCPUs (Intel Xeon).", "r²SCAN+SOC single point with density of states (10 atoms, 147 k-points, 1,176-point k-mesh for the density of states): 46 s on 16 vCPUs (AMD EPYC).", "Together these used 57 vCPU-minutes."]}}